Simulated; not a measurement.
{"reaction": "[Ti(OH)₄(H₂O)₂] + C₅H₈O₂ ⇌ [Ti(C₅H₇O₂)(OH)₃(H₂O)] + 2 H₂O", "what": "Exchange of hydroxide, oxide or water for C₅H₈O₂, to give Ti(IV) with 1 × acetylacetonate, at a net charge of 0", "ligand": {"name": "acetylacetonate", "as_a_neutral_molecule": "C₅H₈O₂", "SMILES_without_its_movable_protons,_and_with_its_donors_numbered": "CC(=[O:1])[CH-:3]C(C)=[O:2]"}, "about": "An equilibrium in water at 25 °C and infinite dilution, of the sort that decides what wet etches, cleans and polishes dissolve and keep in solution. A complex here has one central atom, and is given in its lowest form found, with whatever number of bound waters that has. Ions and ligands are crossed to fill series, so many of these species would really precipitate, polymerise or react further, or form too slowly to be seen, and none of that is considered.", "series": ["Exchange of hydroxide, oxide or water for C₅H₈O₂, to give M(IV) with 1 × acetylacetonate, at a net charge of 0", "Exchange of hydroxide, oxide or water for L, with a charge of 0, to give Ti(IV) with 1 × L, at a net charge of 0", "Exchange of hydroxide, oxide or water for C₅H₈O₂, to give Ti(IV) with n × acetylacetonate, at a net charge of 0", "Exchange of hydroxide, oxide or water for C₅H₈O₂, to give Ti(IV) with 1 × acetylacetonate, at a net charge of q"], "method": {"solvent": "There are two models of the water, both inside a continuum. The fuller one gives each solute 12 explicit outer waters, beyond any that are bound to its centre. The other has no outer waters. The continuum has no hydrogen bonds, and hydrates small or highly charged ions too weakly, so without outer waters a reaction that neutralises charge is often too favourable by many powers of ten.", "structures": "The learned potential OrbMol-v2, with a cheap continuum and corrections from DFT, searched the number of bound waters, the donors, the protons' places, the shape and the conformation. The lowest forms were then relaxed in B3LYP-D4 by PySCF, in C-PCM water with SMD's radii, with def2-SVP on H to F, def2-TZVP on heavier atoms (less the main groups' f functions), and diffuse functions on N, chalcogens and halogens. They were ranked by their free energy in ωB97M-V, the main method, less 8 kJ/mol for each bound water, which is our estimate of its gain from outer waters. The lowest was given outer waters, as were any close second and any likely form with one or two more bound waters, which may last only among outer ones. The lowest of those was then taken, by that method and the potential's vibrations, or by DFT's own where those were in doubt. It's used in every method. The model with no outer waters uses the form from which that cluster was begun, which needn't be its own lowest. Except under its clusters, a species is described below as it is with no outer waters.", "outer_waters": "The learned potential searched about 250 arrangements of the outer waters on that form, and B3LYP-D4 relaxed the whole of the likeliest cluster in which the solute keeps its protons and ligands. Its vibrations are from one-sided differences of DFT's forces, less the potential's estimate of their anharmonic error. A solute X has the chemical potential of X(H₂O)₁₂, less that of (H₂O)₁₂ at a twelfth of the liquid's concentration. One minimum so stands for the liquid's many arrangements. Bound waters may come off as it relaxes, which leaves more than 12 outer ones, and those further ones are subtracted at water's own chemical potential. The solute's conformation isn't searched again among the waters, so it may keep an inner hydrogen bond that they would really open. A free ligand, or an ion with only water's ligands, usually has the mean of two or three independent searches. Any CCSD(T) value with outer waters is ωB97M-V's, plus what CCSD(T) changes in the reaction without them, in which each proton is for this counted as H₃O⁺ less H₂O. There is none if a species has another form among the waters.", "free_energies": "All methods share the terms for nuclear motion: a rigid rotor with B3LYP-D4's unscaled harmonic vibrations, from differences of its forces, with Grimme's free-rotor entropy for modes under about 100 cm⁻¹. Small imaginary wavenumbers, which waters' nearly free turns often give, count as real. The terms include the spin's multiplicity and the symmetry number, which for a complex and its clusters is that of its donors on the nearest ideal polyhedron, halved if it's chiral and its ligand isn't. A linear complex has the whole molecule's, if that is larger. Other forms, conformers and orbital degeneracy aren't counted. Solutes are at 1 mol/L, and water is the pure liquid.", "stand_ins": "So it searched again, with a closed-shell element standing in for the centre, for the outer waters of [Ti(OH)₄(H₂O)₂], and for the outer waters of [Ti(C₅H₇O₂)(OH)₃(H₂O)]. DFT relaxed both results with the real element, and the second was taken if it was clearly lower or a new form.", "open_forms": "Where one of the free ligand's lowest forms was closed by a hydrogen bond from an acidic OH, its open conformers were searched too, and the lowest was also given outer waters, unless it lay far higher.", "energies": "Final energies are single points by PySCF, in the def2-TZVPD basis with density fitting, in SMD's continuum of water at 25 °C, with SMD18's radii for Br and I and at least 2 Å for each metal. Elements past Kr have def2's scalar-relativistic core potentials, and there is no other relativity, no spin–orbit coupling and no counterpoise correction. The second continuum is C-PCM, with 1.2 times the van der Waals radii (1.32 Å for H, and at least 2.4 Å for metals) and no surface tensions. The values in a vacuum are on the same structures. There most ions with two or more negative charges don't bind their last electrons, which only the basis holds in. CCSD(T) is a composite estimate of its basis limit in a vacuum, with ωB97M-V's solvation energy added: Hartree–Fock in quadruple zeta, MP2's correlation extrapolated from triple and quadruple zeta (both by PySCF), and Psi4's DLPNO-CCSD(T) less its local MP2 in triple zeta, with its normal cut-offs, but for a tight one on pairs and looser ones on triples. The bases are jun-cc-pV(n+d)Z for H, B to F and Al to Cl, cc-pwCVnZ for the d block, and aug-cc-pwCVnZ less its highest diffuse shell for the heavier p block, with core potentials from Cu on. The d block's outer cores and the heavier p block's d shells are correlated, and other cores are frozen. On 14 small reactions of ours, the local approximation was 0.014 eV (0.6% of their mean size) from canonical CCSD(T) on average, and at most 0.04 eV (3%), and bound every complex a little too weakly. The local approximation can err more for a metal's oxo ions than for other species. On seven such reactions it was within 0.04 eV of canonical CCSD(T) for four, and off by 1.0, 2.2 and 2.3 powers of ten for the rest, the last being for HMnO₄'s pKa with no outer waters, which it puts at −2.0 against the canonical −4.3 (about 50% off).", "water": "With outer waters, a water molecule's chemical potential is the step from (H₂O)₁₂ to (H₂O)₁₃, by the means of about 16 searches of each. Without them, it's that of one molecule in the continuum, at 55.34 mol/L.", "properties": "Charges, spins and Wiberg's bond orders are of ωB97M-V's orbitals in SMD, in intrinsic atomic orbitals that are built on the free atoms' Hartree–Fock orbitals. The frontier levels are that calculation's too, where the lowest empty one is often a diffuse state, and the dipole is about the centre of mass.", "tests": "Of 464 species that were searched again with twice the starts, 13 came out over 14 kJ/mol lower with outer waters, which is 2.5 powers of ten in a constant, and 13 as much higher. The largest fall was 25 kJ/mol. Of 925 searches of outer waters on ions that had several, 1 ended over 25 kJ/mol above their middle one, or the lower of two. Such a stray is left out, but wouldn't be noticed in a complex with a ligand, which nearly always has only one. In 189 reactions with no outer waters, ωB97M-V/def2-QZVPPD was 2.9 kJ/mol from the main method on average (4.2% of their free energies' mean size). In 189 reactions with no outer waters, ωB97M-V by Psi4 was 0.9 kJ/mol from the main method on average (1.3% of their free energies' mean size).", "runs": "The runs below include those on rival forms, whose warnings needn't apply to the forms that are used."}, "results": [{"model": "with 12 outer waters", "equation": "[Ti(OH)₄(H₂O)₂] + C₅H₈O₂ ⇌ [Ti(C₅H₇O₂)(OH)₃(H₂O)] + 2 H₂O", "known_error": "We found too few measured constants of this sort to check it. As a rough guide, this is the check of our binding constants. Against 553 binding constants that were measured, or follow from measured constants, ωB97M-V's values with 12 outer waters were 2.5 powers of ten off on average (50% of their mean size), with a mean error of +1.8.", "scatter": "Independent searches of one solute's outer waters scatter by about 6 kJ/mol, which here is a standard deviation of about 1.4 in the value.", "log₁₀ K of exchange": {"ωB97M-V": 7.8, "PBE0-D3(BJ)": 10.2, "r²SCAN-D4": 10.4, "CCSD(T)": 7.6}, "agreement": "The 4 methods agree in sign, and span 2.8, or 36% of ωB97M-V's value. They share the structures and the model of the water, whose errors aren't in that spread."}, {"model": "with no outer waters", "equation": "[Ti(OH)₄(H₂O)₂] + C₅H₈O₂ ⇌ [Ti(C₅H₇O₂)(OH)₃(H₂O)] + 2 H₂O", "known_error": "We found too few measured constants of this sort to check it. As a rough guide, this is the check of our binding constants. Against 553 binding constants that were measured, or follow from measured constants, ωB97M-V's values with no outer waters were 9.3 powers of ten off on average (185% of their mean size), with a mean error of +9.3.", "log₁₀ K of exchange": {"ωB97M-V": 8.3, "PBE0-D3(BJ)": 10.5, "r²SCAN-D4": 10.9, "LC-ωPBE-D3(BJ)": 7.8, "CCSD(T)": 8.1}, "agreement": "The 5 methods agree in sign, and span 3.1, or 37% of ωB97M-V's value. They share the structures and the model of the water, whose errors aren't in that spread.", "in_another_continuum": {"ωB97M-V in C-PCM": 8.7}}], "free_energy's_parts_kJ_per_mol": {"ωB97M-V energy in a vacuum": -69.3, "ωB97M-V SMD solvation": 27.9, "B3LYP-D4 nuclear motion, with spin and symmetry": -5.9, "total with no outer waters": -47.3, "ωB97M-V change to the model with outer waters": 2.7, "total with 12 outer waters": -44.7}, "species": [{"species": "[Ti(OH)₄(H₂O)₂]", "spin": "singlet", "coordination_number": 6, "shape": "distorted octahedral", "opposite_each_other": ["H₂O and OH", "H₂O and OH", "OH and OH"], "bonds_to_the_centre": [{"donor": "OH", "B3LYP-D4_lengths_Å": [1.843, 1.851, 1.873, 1.9], "ωB97M-V_bond_orders": [0.96, 0.92, 0.86, 0.77]}, {"donor": "H₂O", "B3LYP-D4_lengths_Å": [2.32, 2.424], "ωB97M-V_bond_orders": [0.22, 0.17]}], "ωB97M-V_charges_e": {"Ti": 1.49, "OH, on average": -0.43, "H₂O, on average": 0.12}, "most_positive_proton": {"on": "O", "ωB97M-V_charge_e": 0.427, "B3LYP-D4_bond_length_Å": 0.97}, "ωB97M-V_levels_eV": {"highest filled": -10.737, "lowest empty": 0.595}, "ωB97M-V_dipole_D": 10.85, "ωB97M-V_SMD_solvation_energy_kJ_per_mol": -156.3, "CCSD_T1_diagnostic": 0.0224, "B3LYP-D4_zero_point_energy_kJ_per_mol": 260.5, "symmetry_number": 2, "searched": {"relaxations by the learned potential": 264, "constitutions ranked by DFT": 17, "forms that DFT began to relax": 7}, "other_forms": [{"form": "[Ti(OH)₄]", "spin": "singlet", "shape": "tetrahedral", "donors": {"OH": 4}, "free_energy_above_it_with_no_outer_waters_kJ_per_mol": {"ωB97M-V": -23.2, "PBE0-D3(BJ)": -31.7, "r²SCAN-D4": -17.3, "LC-ωPBE-D3(BJ)": -33.4}}, {"form": "[Ti(OH)₄(H₂O)]", "spin": "singlet", "shape": "trigonal bipyramidal", "donors": {"OH": 4, "H₂O": 1}, "free_energy_above_it_with_no_outer_waters_kJ_per_mol": {"ωB97M-V": -15.1, "PBE0-D3(BJ)": -18.9, "r²SCAN-D4": -11.7, "LC-ωPBE-D3(BJ)": -19.8}}], "forms_compared_with_outer_waters": {"about": "Each is from its own search, and as DFT left it. Their free energies are by ωB97M-V and the learned potential's vibrations, and are unsure by about 10 kJ/mol. ", "forms": [{"form": "[Ti(OH)₄(H₂O)₂]", "spin": "singlet", "shape": "octahedral", "donors": {"OH": 4, "H₂O": 2}, "free_energy_kJ_per_mol": 0}, {"form": "[Ti(OH)₄(H₂O)]", "spin": "singlet", "shape": "trigonal bipyramidal", "donors": {"OH": 4, "H₂O": 1}, "free_energy_kJ_per_mol": 0}, {"form": "[Ti(OH)₄]", "spin": "singlet", "shape": "tetrahedral", "donors": {"OH": 4}, "free_energy_kJ_per_mol": 4}]}, "its_clusters_with_outer_waters": [{"hydrogen_bonds_given_to_the_outer_waters": 8, "hydrogen_bonds_taken_from_them": 6, "ωB97M-V_charge_on_them_e": 0.03, "B3LYP-D4_bonds_to_the_centre_Å": {"OH": [1.845, 1.846, 1.859, 1.969], "H₂O": [2.232, 2.536]}, "ωB97M-V_chemical_potential_less_that_with_no_outer_waters_kJ_per_mol": 7.1}, {"hydrogen_bonds_given_to_the_outer_waters": 6, "hydrogen_bonds_taken_from_them": 6, "ωB97M-V_charge_on_them_e": 0.01, "B3LYP-D4_bonds_to_the_centre_Å": {"OH": [1.823, 1.834, 1.872, 1.958], "H₂O": [2.372, 2.415]}, "ωB97M-V_chemical_potential_less_that_with_no_outer_waters_kJ_per_mol": -1.8}]}, {"species": "C₅H₈O₂", "spin": "singlet", "the_ligands'_movable_protons_are_on": {"C": 1}, "ωB97M-V_most_negative_donor's_charge_e": -0.54, "ωB97M-V_levels_eV": {"highest filled": -9.901, "lowest empty": 1.082}, "ωB97M-V_dipole_D": 7.4, "ωB97M-V_SMD_solvation_energy_kJ_per_mol": -44.2, "CCSD_T1_diagnostic": 0.0145, "B3LYP-D4_zero_point_energy_kJ_per_mol": 316.0, "symmetry_number": 1, "searched": {"relaxations by the learned potential": 352, "constitutions ranked by DFT": 4, "forms that DFT began to relax": 10}, "other_forms": [{"form": "C₅H₈O₂", "spin": "singlet", "the_ligands'_movable_protons_are_on": {"carbonyl O": 1}, "conformation": "closed by a hydrogen bond from an acidic OH to another of its oxygens", "free_energy_above_it_with_no_outer_waters_kJ_per_mol": {"ωB97M-V": 3.9, "PBE0-D3(BJ)": -8.3, "r²SCAN-D4": -13.5, "LC-ωPBE-D3(BJ)": 9.0}}], "forms_compared_with_outer_waters": {"about": "Each is from its own search, and as DFT left it. Their free energies are by ωB97M-V and the learned potential's vibrations, and are unsure by about 10 kJ/mol. ", "forms": [{"form": "C₅H₈O₂", "spin": "singlet", "the_ligands'_movable_protons_are_on": {"C": 1}, "free_energy_kJ_per_mol": 0}, {"form": "C₅H₈O₂", "spin": "singlet", "the_ligands'_movable_protons_are_on": {"carbonyl O": 1}, "conformation": "closed by a hydrogen bond from an acidic OH to another of its oxygens", "free_energy_kJ_per_mol": 12}]}, "its_clusters_with_outer_waters": [{"hydrogen_bonds_given_to_the_outer_waters": 0, "hydrogen_bonds_taken_from_them": 3, "ωB97M-V_charge_on_them_e": -0.15, "ωB97M-V_chemical_potential_less_that_with_no_outer_waters_kJ_per_mol": 18.3}, {"hydrogen_bonds_given_to_the_outer_waters": 0, "hydrogen_bonds_taken_from_them": 4, "ωB97M-V_charge_on_them_e": -0.21, "ωB97M-V_chemical_potential_less_that_with_no_outer_waters_kJ_per_mol": 12.7}, {"hydrogen_bonds_given_to_the_outer_waters": 0, "hydrogen_bonds_taken_from_them": 4, "ωB97M-V_charge_on_them_e": -0.19, "ωB97M-V_chemical_potential_less_that_with_no_outer_waters_kJ_per_mol": 14.8}]}, {"species": "[Ti(C₅H₇O₂)(OH)₃(H₂O)]", "spin": "singlet", "coordination_number": 6, "shape": "distorted octahedral", "opposite_each_other": ["H₂O and OH", "OH and carbonyl O of C₅H₇O₂", "OH and carbonyl O of C₅H₇O₂"], "bonds_to_the_centre": [{"donor": "carbonyl O of C₅H₇O₂", "B3LYP-D4_lengths_Å": [2.041, 2.049], "ωB97M-V_bond_orders": [0.44, 0.43]}, {"donor": "OH", "B3LYP-D4_lengths_Å": [1.838, 1.847, 1.861], "ωB97M-V_bond_orders": [0.97, 0.94, 0.89]}, {"donor": "H₂O", "B3LYP-D4_lengths_Å": [2.335], "ωB97M-V_bond_orders": [0.2]}], "ωB97M-V_charges_e": {"Ti": 1.47, "C₅H₇O₂": -0.41, "OH, on average": -0.39, "H₂O": 0.12}, "most_positive_proton": {"on": "O", "ωB97M-V_charge_e": 0.427, "B3LYP-D4_bond_length_Å": 0.971}, "ωB97M-V_levels_eV": {"highest filled": -9.065, "lowest empty": 0.179}, "ωB97M-V_dipole_D": 12.32, "ωB97M-V_SMD_solvation_energy_kJ_per_mol": -111.0, "CCSD_T1_diagnostic": 0.0219, "B3LYP-D4_zero_point_energy_kJ_per_mol": 455.0, "symmetry_number": 1, "searched": {"relaxations by the learned potential": 660, "constitutions ranked by DFT": 80, "forms that DFT began to relax": 11}, "other_forms": [{"form": "[Ti(C₅H₇O₂)(OH)₃]", "spin": "singlet", "shape": "trigonal bipyramidal", "donors": {"carbonyl O of C₅H₇O₂": 2, "OH": 3}, "free_energy_above_it_with_no_outer_waters_kJ_per_mol": {"ωB97M-V": 5.8, "PBE0-D3(BJ)": -0.1, "r²SCAN-D4": 5.4, "LC-ωPBE-D3(BJ)": 1.4}}, {"form": "[TiO(C₅H₇O₂)(OH)(H₂O)]", "spin": "singlet", "shape": "square pyramidal", "donors": {"carbonyl O of C₅H₇O₂": 2, "OH": 1, "O": 1, "H₂O": 1}, "free_energy_above_it_with_no_outer_waters_kJ_per_mol": {"ωB97M-V": 10.2, "PBE0-D3(BJ)": 8.0, "r²SCAN-D4": 17.2, "LC-ωPBE-D3(BJ)": 2.3}}], "B3LYP-D4_harmonic_wavenumbers_cm⁻¹": "42 62 68 79 90 98 106 143 159 162 166 176 189 201 207 221 244 256 260 271 322 422 429 437 457 521 546 551 568 588 617 643 658 676 680 814 964 967 1025 1027 1037 1046 1206 1309 1351 1359 1370 1420 1421 1434 1437 1563 1587 1594 3035 3035 3110 3111 3159 3160 3230 3752 3790 3806 3812 3828", "B3LYP-D4_atoms_Å": "Ti 0.000 0.000 0.000; C -1.019 4.107 1.159; C -0.304 2.792 1.268; O -0.586 1.920 0.371; C 0.620 2.563 2.298; C 1.348 1.368 2.415; C 2.373 1.199 3.498; O 1.194 0.371 1.623; H -0.729 4.804 1.955; H -2.107 3.930 1.201; H -0.803 4.558 0.176; H 0.806 3.358 3.018; H 2.436 2.078 4.150; H 3.357 1.011 3.036; H 2.122 0.309 4.098; O 0.455 -1.775 0.134; O -1.452 -0.398 1.784; O 1.245 0.514 -1.264; O -1.540 -0.175 -1.030; H 1.154 1.369 -1.713; H -1.341 0.203 2.539; H 0.654 -2.280 0.936; H -2.157 0.562 -1.151; H -2.379 -0.294 1.515", "its_clusters_with_outer_waters": [{"hydrogen_bonds_given_to_the_outer_waters": 5, "hydrogen_bonds_taken_from_them": 5, "ωB97M-V_charge_on_them_e": 0.03, "B3LYP-D4_bonds_to_the_centre_Å": {"carbonyl O of C₅H₇O₂": [2.036, 2.12], "OH": [1.791, 1.843, 1.912], "H₂O": [2.232]}, "ωB97M-V_chemical_potential_less_that_with_no_outer_waters_kJ_per_mol": 2.5}], "the_first_cluster's_B3LYP-D4_atoms_Å": "Ti 0.000 0.000 0.000; C -1.273 4.179 0.856; C -0.514 2.897 1.043; O -0.859 1.916 0.296; C 0.499 2.812 2.016; C 1.195 1.630 2.310; C 2.214 1.599 3.412; O 1.003 0.522 1.694; H -0.875 4.991 1.476; H -2.331 4.009 1.115; H -1.245 4.470 -0.206; H 0.730 3.703 2.596; H 2.341 2.580 3.887; H 3.179 1.256 3.005; H 1.900 0.862 4.169; O 0.661 -1.664 0.047; O -1.587 -0.471 1.497; O 1.224 0.799 -1.122; O -1.397 -0.345 -1.260; H 1.044 1.703 -1.495; H -1.545 0.021 2.357; H 0.571 -2.536 0.514; H -2.060 0.360 -1.381; H -2.496 -0.286 1.137; O -1.595 0.881 3.853; H -1.258 1.774 3.673; H -2.509 1.018 4.149; O -3.210 1.941 -1.136; H -3.732 1.301 -0.606; H -2.422 2.115 -0.575; O -0.726 -0.359 -3.914; H -0.956 -0.474 -2.959; H 0.256 -0.377 -3.908; O -4.581 -3.267 3.097; H -4.306 -3.389 4.018; H -3.740 -3.263 2.574; O 0.256 -4.052 1.220; H -0.695 -3.862 1.420; H 0.682 -4.158 2.084; O -2.307 -3.155 1.563; H -2.635 -3.093 0.635; H -1.990 -2.236 1.721; O -3.103 -2.393 -0.958; H -3.291 -2.847 -1.792; H -2.405 -1.710 -1.159; O 0.647 3.166 -2.338; H -0.209 2.911 -2.770; H 0.410 3.856 -1.701; O -1.651 2.265 -3.551; H -2.290 2.122 -2.823; H -1.330 1.360 -3.776; O -5.769 -0.872 2.530; H -5.672 -0.281 3.292; H -5.354 -1.728 2.811; O 2.055 -0.355 -3.443; H 2.373 -1.255 -3.277; H 1.829 0.006 -2.548; O -4.099 -0.171 0.479; H -4.039 -0.982 -0.067; H -4.741 -0.382 1.204"}], "run_times": ["a search by a learned potential (OrbMol-v2, with a cheap continuum), with single points by B3LYP-D4 in C-PCM water in PySCF, 3 runs (3 to 18 atoms): 18 to 187 s each on 8 vCPUs (AMD EPYC).", "relaxation of the likeliest forms by B3LYP-D4 in C-PCM water, in PySCF, 4 runs (15 to 27 atoms): 50 to 608 s each on 8 vCPUs (AMD EPYC, Intel Xeon).", "a search by a learned potential (OrbMol-v2, with a cheap continuum), with single points and forces by B3LYP-D4 in C-PCM water in PySCF, 2 runs (15 to 18 atoms): 146 to 188 s each on 8 vCPUs (AMD EPYC, Intel Xeon).", "relaxation of the likeliest forms by B3LYP-D4 in C-PCM water, in PySCF, 3 runs (3 to 15 atoms): 17 to 230 s each on 4 vCPUs (AMD EPYC).", "vibrations by B3LYP-D4 in C-PCM water, in PySCF, 5 runs (3 to 15 atoms): 5 to 366 s each on 4 vCPUs (AMD EPYC).", "def2-TZVPD single points in PySCF, in four functionals in SMD water, and in ωB97M-V also in C-PCM and a vacuum, 18 runs (3 to 24 atoms): 11 to 1,769 s each on 4 vCPUs (AMD EPYC, Intel Xeon).", "vibrations by B3LYP-D4 in C-PCM water, in PySCF, 4 runs (15 to 24 atoms): 216 to 767 s each on 16 vCPUs (AMD EPYC, Intel Xeon).", "a search for forms with more bound waters by a learned potential (OrbMol-v2, with a cheap continuum), with single points by B3LYP-D4 in C-PCM water in PySCF, 2 runs (18 to 27 atoms): 66 to 82 s each on 8 vCPUs (AMD EPYC, Intel Xeon).", "a search of outer waters by a learned potential (OrbMol-v2, with a cheap continuum), 15 runs (45 to 60 atoms): 400 to 1,304 s each on 32 vCPUs (AMD EPYC, Intel Xeon).", "relaxation with outer waters by B3LYP-D4 in C-PCM water, in PySCF, 24 runs (45 to 60 atoms): 397 to 1,361 s each on 16 vCPUs (AMD EPYC, Intel Xeon).", "a search of outer waters by a learned potential (OrbMol-v2, with a cheap continuum), with a closed-shell stand-in for the centre, 9 runs (45 to 60 atoms): 612 to 1,769 s each on 32 vCPUs (AMD EPYC, Intel Xeon).", "def2-TZVPD single points in PySCF, in three functionals in SMD water, 14 runs (45 to 51 atoms): 791 to 1,253 s each on 16 vCPUs (AMD EPYC).", "vibrations with outer waters by B3LYP-D4 in C-PCM water, in PySCF, 13 runs (51 to 60 atoms): 1,155 to 2,664 s each on 32 vCPUs (AMD EPYC, Intel Xeon).", "a search by a learned potential (OrbMol-v2, with a cheap continuum), with single points by B3LYP-D4 in C-PCM water in PySCF (27 atoms): 433 s on 16 vCPUs (AMD EPYC).", "a search by a learned potential (OrbMol-v2, with a cheap continuum), with single points and forces by B3LYP-D4 in C-PCM water in PySCF, 2 runs (27 to 30 atoms): 410 to 736 s each on 16 vCPUs (AMD EPYC).", "def2-TZVPD single points in PySCF, in three functionals in SMD water (60 atoms): 1,332 s on 32 vCPUs (AMD EPYC)."]}